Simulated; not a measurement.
{"formula": "HgMn4Br8", "space_group": "R-3m", "property": "effective masses", "method": {"name": "r²SCAN+U+rVV10 without spin–orbit coupling or phonons, as the bare bands' conductivity masses, averaged over each edge's carriers at 300 K", "program": "The DFT code and BoltzTraP2 26.3.1", "known_error": "We have no test on magnets, whose masses depend strongly on the functional and the U."}, "notes": ["A carrier's mass is the harmonic mean over directions.", "The distance to the next band is the least at one k-point, among the states within 0.1 eV of the edge.", "A density-of-states mass is that of one band with both spins which would hold as many carriers.", "The moments are held in their order, which a real crystal may have lost at 300 K. Another order, even of nearly the same energy, can halve or double a heavy mass.", "Values are capped at 50 mₑ. A heavier mass is only rough, and the interpolation's noise can make it far too light.", "These masses can depend strongly on the U, and with the same U two codes differed by a quarter in one of our tests. Real carriers in such a crystal may hop as small polarons, which are left out.", "Coordinates of k are in the reciprocal axes of the conventional cell.", "The remaining notes are on the crystal's structure and ground state.", "In our tests on five chlorides and bromides, the gap in r²SCAN with a U was up to 1.5 eV too narrow.", "r²SCAN+U+rVV10 can choose the wrong magnetic order, or give one to a crystal that really has none."], "caution": "The crystal's structure or ground state is in some doubt; see the notes after the results.", "structure": {"cell": {"a": 7.72, "c": 26.656}, "sites": [["Hg", "3a", 0, 0, 0], ["Mn", "3b", 0, 0, 0.5], ["Mn", "9d", 0.5, 0, 0.5], ["Br", "6c", 0, 0, 0.2239], ["Br", "18h", 0.1663, 0.8337, 0.5569]], "relaxed_in": "r²SCAN+U+rVV10 (U = 1.7 eV on Mn)", "starting_structure": "a calculated one from the Alexandria database"}, "values": {"electron_mass_mₑ": 1.7, "electron_masses_by_direction_mₑ": {"in the ab plane": 1.1, "along c": "over 50"}, "electron_density_of_states_mass_mₑ": 4.4, "effective_density_of_conduction_states_at_300_K_per_cm3": 2.3e+20, "conduction_bottom_at": "zone-boundary point k = (0, 0, 1.5)", "distance_to_the_next_conduction_band_of_its_spin_eV": 0.0, "distance_to_the_conduction_bottom_of_the_other_spin_eV": 0.61, "hole_mass_mₑ": 1.4, "hole_masses_by_direction_mₑ": {"in the ab plane": 2.4, "along c": 0.73}, "hole_density_of_states_mass_mₑ": 2.5, "effective_density_of_valence_states_at_300_K_per_cm3": 1e+20, "valence_top_at": "zone-boundary point k = (0, 0.5, 1)", "distance_to_the_next_valence_band_of_its_spin_eV": 0.67, "distance_to_the_valence_top_of_the_other_spin_eV": 0.17}, "ground_state": {"method": "r²SCAN+U+rVV10", "program": "dft", "energy_above_hull_meV_per_atom": 72, "magnetic_order": "ferromagnetic", "kind_of_order_is_decided_in_this_method": false}, "notes_on_the_results": {"notes": ["Electrons, whose edge lies at the zone-boundary point k = (0, 0, 1.5): 1.11 mₑ in the ab plane and over 260 along c, with a harmonic mean of 1.66. Their density-of-states mass, that of one band with both spins which would hold as many carriers as all their valleys do, is 4.40 mₑ. At the edge's own wavevector, the next band of its spin lies 0.01 eV higher. Among the states within 0.1 eV of the edge, that vertical distance falls to zero. The other spin's edge lies about 0.61 eV higher.", "The remaining notes are on the crystal's structure and ground state.", "The crystal's strongest bonds, judged by their lengths, formed layers before its relaxation, and now form a three-dimensional network.", "The magnetic order is undecided, since the lowest states are too close to rank with confidence.", "The gap depends on the order: in r²SCAN+U+rVV10 and on the same k-points, another state, with opposed spins and no net moment, has a gap that is 0.14 eV wider."]}, "run_times": {"this_property": ["r²SCAN+U+rVV10 single point with band energies, 5 runs (13 atoms, 100 k-points, spin-polarised): from 8 s (bands at 24 k-points) to 1.8 min (bands at 320 k-points) on 16 vCPUs, summing to 4.0 min.", "BoltzTraP2, band interpolation and Boltzmann transport (13 atoms, 7 bands, 388 irreducible k-points): 6 s on 4 vCPUs (AMD EPYC).", "Together these used 65 vCPU-minutes."]}}